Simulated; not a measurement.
{"formula": "Na3FeO3", "space_group": "Cc", "property": "electric field gradients and quadrupole couplings", "method": {"name": "r²SCAN+U (U = 2.5 eV on Fe)", "program": "dft", "known_error": "In our tests on 74 crystals, none a known magnet or with a U, 83 quadrupole couplings lay typically 10% from the measured ones, but small ones can be far off, and in four salts with nearly degenerate d orbitals Fe's Mössbauer splittings were mostly 1.6 to 3 times too large."}, "notes": ["The gradients are for atoms at rest. Vzz is the tensor's principal value of largest size. A coupling is the size of eQVzz/h, for the isotope's tabulated quadrupole moment Q (Stone, IAEA, INDC(NDS)-0833, 2021). A site's number counts its element's sites in the structure's order.", "The gradients are those of the magnetic state, whose order, uneven filling of the orbitals or slight distortion can give a site a gradient or an asymmetry that the structure's symmetry forbids. Where it makes a site's atoms differ, the largest is given. An NQR line leaves out the hyperfine field of that order, which would split it.", "The remaining notes are on the crystal's structure and ground state.", "A real form can lie above another if it is made at high pressure or temperature. DFT can also misrank two forms, as r²SCAN puts rutile above anatase, and hcp Co above bcc.", "In our tests on oxides, the gap in r²SCAN with a U missed measured ones by 0.5 eV on average, and was about as often too wide as too narrow.", "r²SCAN+U can choose the wrong magnetic order, or give one to a crystal that really has none."], "caution": "Some of these results are doubtful; see the notes after them.", "values": {"sites": {"Na1": {"Vzz_1e21_V_per_m2": 1.39, "asymmetry": 0.91, "Vzz_axis": "at 72° to its shortest bond (to O)", "isotope": "23Na", "quadrupole_coupling_size_MHz": 3.5, "highest_NQR_line_MHz": 1.97}, "Na2": {"Vzz_1e21_V_per_m2": -1.62, "asymmetry": 0.22, "Vzz_axis": "at 39° to its shortest bond (to O)", "isotope": "23Na", "quadrupole_coupling_size_MHz": 4.06, "highest_NQR_line_MHz": 2.05}, "Na3": {"Vzz_1e21_V_per_m2": 1.81, "asymmetry": 0.28, "Vzz_axis": "at 82° to its shortest bond (to O)", "isotope": "23Na", "quadrupole_coupling_size_MHz": 4.56, "highest_NQR_line_MHz": 2.31}, "Na4": {"Vzz_1e21_V_per_m2": -1.66, "asymmetry": 0.95, "Vzz_axis": "towards a neighbouring O", "isotope": "23Na", "quadrupole_coupling_size_MHz": 4.18, "highest_NQR_line_MHz": 2.38}, "Na5": {"Vzz_1e21_V_per_m2": 0.86, "asymmetry": 0.23, "Vzz_axis": "at 88° to its shortest bond (to O)", "isotope": "23Na", "quadrupole_coupling_size_MHz": 2.17, "highest_NQR_line_MHz": 1.09}, "Na6": {"Vzz_1e21_V_per_m2": 1.18, "asymmetry": 0.81, "Vzz_axis": "at 80° to its shortest bond (to O)", "isotope": "23Na", "quadrupole_coupling_size_MHz": 2.96, "highest_NQR_line_MHz": 1.63}, "Fe1": {"Vzz_1e21_V_per_m2": -2.95, "asymmetry": 0.08}, "Fe2": {"Vzz_1e21_V_per_m2": 3.62, "asymmetry": 0.99}, "O1": {"Vzz_1e21_V_per_m2": 2.51, "asymmetry": 0.22, "isotope": "17O", "quadrupole_coupling_size_MHz": 1.55, "highest_NQR_line_MHz": 0.462}, "O2": {"Vzz_1e21_V_per_m2": 2.28, "asymmetry": 0.34, "isotope": "17O", "quadrupole_coupling_size_MHz": 1.41, "highest_NQR_line_MHz": 0.415}, "O3": {"Vzz_1e21_V_per_m2": 4.15, "asymmetry": 0.23, "isotope": "17O", "quadrupole_coupling_size_MHz": 2.57, "highest_NQR_line_MHz": 0.762}, "O4": {"Vzz_1e21_V_per_m2": 1.68, "asymmetry": 0.41, "isotope": "17O", "quadrupole_coupling_size_MHz": 1.04, "highest_NQR_line_MHz": 0.302}, "O5": {"Vzz_1e21_V_per_m2": 2.1, "asymmetry": 0.32, "isotope": "17O", "quadrupole_coupling_size_MHz": 1.3, "highest_NQR_line_MHz": 0.383}, "O6": {"Vzz_1e21_V_per_m2": 3.38, "asymmetry": 0.42, "isotope": "17O", "quadrupole_coupling_size_MHz": 2.09, "highest_NQR_line_MHz": 0.607}}}, "structure": {"cell": {"a": 13.175, "b": 10.675, "c": 6.1, "beta": 116.8}, "sites": [["Na", "4a", 0, 0.0248, 0], ["Na", "4a", 0.0176, 0.4777, 0.4135], ["Na", "4a", 0.1231, 0.2899, 0.881], ["Na", "4a", 0.2524, 0.0444, 0.9303], ["Na", "4a", 0.2616, 0.4727, 0.6589], ["Na", "4a", 0.3627, 0.2361, 0.3667], ["Fe", "4a", 0.1334, 0.2383, 0.3487], ["Fe", "4a", 0.3881, 0.2632, 0.9256], ["O", "4a", 0.1417, 0.4022, 0.2495], ["O", "4a", 0.1804, 0.1258, 0.1767], ["O", "4a", 0.2339, 0.2315, 0.69], ["O", "4a", 0.3851, 0.3991, 0.1103], ["O", "4a", 0.438, 0.1236, 0.128], ["O", "4a", 0.4802, 0.3041, 0.7692]], "relaxed_in": "r²SCAN+U (U = 2.5 eV on Fe)", "starting_structure": "a measured one from the Crystallography Open Database"}, "ground_state": {"method": "r²SCAN+U", "program": "dft", "energy_above_hull_meV_per_atom": 7, "magnetic_order": "ferrimagnetic"}, "notes_on_the_results": {"notes": ["Where the asymmetry is near 1, Vzz's sign and axis say little.", "The remaining notes are on the crystal's structure and ground state.", "The crystal lies 7 meV per atom above another structure of this formula, a measured one (COD 1534968) in space group P2_1/c.", "Its opposed Fe moments are equal, as in an antiferromagnet, and it counts as ferrimagnetic only because no symmetry relates their sites."]}, "run_times": {"this_property": ["r²SCAN+U single point with electric field gradients (28 atoms, 144 k-points, spin-polarised): 84 s on 16 vCPUs (AMD EPYC)."]}}